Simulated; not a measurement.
{"formula": "Ba2Ag2CoO2Se2", "space_group": "I4/mmm", "property": "magnetic ground state among collinear orders", "method": {"name": "r²SCAN", "program": "dft", "known_error": "On insulators without a U in our tests, it told rightly whether a magnet has a net moment or is an antiferromagnet in 124 of 135, missed measured ordered moments by 0.4 μB on average, and gave an order to 9 of 22 that really have none."}, "notes": ["The moments are spins alone, and a site's is that within a sphere whose radius is about 0.4 of its atom's shortest bond."], "caution": "Some of these results are doubtful; see the notes after them.", "structure": {"cell": {"a": 4.169, "c": 20.763}, "sites": [["Ag", "4d", 0, 0.5, 0.25], ["Ba", "4e", 0, 0, 0.4133], ["Co", "2a", 0, 0, 0], ["O", "4c", 0, 0.5, 0], ["Se", "4e", 0, 0, 0.1625]], "relaxed_in": "r²SCAN", "starting_structure": "a measured one from the Crystallography Open Database"}, "values": {"magnetic_order": "antiferromagnetic", "kind_of_order_is_decided_in_this_method": true, "net_moment_μB_per_formula_unit": 0.0, "site_moments_μB": {"Co": [2.44, -2.44]}, "list_of_orders": [{"order": "the ground state's order (spins opposed in all of the Co–Co pairs at 4.20 Å and half at 10.59 Å)", "energy_meV_per_magnetic_atom": -713}, {"order": "spins opposed in none of the Co–Co pairs at 4.20 Å and all at 10.59 Å", "energy_meV_per_magnetic_atom": -425}, {"order": "spins opposed in half of the Co–Co pairs at 4.20 Å and half at 10.59 Å", "energy_meV_per_magnetic_atom": -277}, {"order": "parallel spins", "energy_meV_per_magnetic_atom": 0}]}, "ground_state": {"method": "r²SCAN", "program": "dft", "energy_above_hull_meV_per_atom": 60}, "notes_on_the_results": {"notes": ["By their coarse meshes of k-points, the list's energies can be several meV off.", "Spins are opposed in all of the Co–Co pairs at 4.17 Å and in none at 5.90 Å. The spins form alternating (110) layers, 2.9 Å apart. The pairs that O bridges at over 140° are Co–O–Co at 4.17 Å (180°), all opposed.", "This is the lowest state found from five collinear starts. The list's distances and energies, per Co, are from rougher runs with fewer k-points, on the structure to which parallel spins first relaxed. With the two compared states relaxed and with the full k-points, this state lies 289 meV per Co below parallel spins. The list leaves out the state without moments, which lies at +783. In the list, the states at −425, −277 and 0 are metals.", "In its magnetic order, a distortion strains the crystal by up to 0.6%, which is averaged out in the structure that is given.", "Without a U, the gap in r²SCAN of a compound with moments on an open d shell can be several times too narrow."]}}